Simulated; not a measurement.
{"formula": "WS2", "space_group": "R3m", "property": "Seebeck coefficient against doping and temperature", "of": {"carriers": "electrons"}, "method": {"name": "Boltzmann equation at a constant relaxation time, on r²SCAN's bands with spin–orbit coupling and without rVV10", "program": "The DFT code and BoltzTraP2 26.3.1", "known_error": "In our only tests with gaps over 1 eV in r²SCAN, on three oxides and TiCoSb, whose gaps reach 2.2 eV, it fell short of all 14 measured coefficients, typically by a third."}, "notes": ["BoltzTraP2 interpolated the bands from 369 k-points that symmetry leaves distinct, and misses further points near the edges by about 1 meV.", "Each mass is that of one parabolic band with as many electrons and the same conductivity or Seebeck coefficient. Those are of the electrons alone, and count the undoped crystal's own among them.", "The values without an axis are for grains of all orientations side by side.", "While one sign of carrier conducts, the coefficient depends on how the relaxation time changes with energy, and not on its length. The second set of values has scattering in proportion to the density of states, which in doped crystals missed measurements by more, nearly always falling short, and sometimes had the wrong sign.", "Doping only moves the Fermi level in the static crystal's bands, which is crude at 10²¹ per cm³. Phonon drag and polarons are left out, and whether the crystal can be so doped or so heated isn't calculated.", "The remaining notes are on the crystal's structure and ground state.", "The gap in r²SCAN+rVV10 is typically 20 to 30% too narrow, by our tests.", "With spin–orbit coupling a gap in r²SCAN+rVV10 is usually too narrow, so it needn't be nearer the real one than the gap without."], "caution": "Some of these results are doubtful; see the notes after them.", "values": {"net_doping_per_cm3": [1e+18, 1e+19, 1e+20, 1e+21], "seebeck_coefficient_microvolt_per_K": {"300 K": [-515, -320, -146, -73], "600 K": [-642, -445, -260, -127], "900 K": [-685, -525, -333, -168]}, "seebeck_coefficient_with_scattering_by_density_of_states_microvolt_per_K": {"300 K": [-457, -263, -93, -20], "600 K": [-550, -352, -164, -43], "900 K": [-499, -416, -225, -76]}, "seebeck_coefficient_by_axis_microvolt_per_K": {"a": {"300 K": [-517, -322, -149, -77], "600 K": [-650, -453, -268, -130], "900 K": [-692, -532, -340, -170]}, "c": {"300 K": [-512, -316, -139, -61], "600 K": [-623, -426, -240, -117], "900 K": [-666, -508, -317, -162]}}, "conductivity_over_relaxation_time_1e18_per_ohm_m_s": {"300 K": [0.049, 0.49, 4.7, 43], "600 K": [0.046, 0.45, 4.5, 41], "900 K": [0.044, 0.42, 4.1, 38]}, "conductivity_over_relaxation_time_by_axis_1e18_per_ohm_m_s": {"a": {"300 K": [0.048, 0.48, 4.7, 49], "600 K": [0.047, 0.47, 4.7, 46], "900 K": [0.047, 0.45, 4.4, 42]}, "c": {"300 K": [0.05, 0.5, 4.8, 32], "600 K": [0.043, 0.43, 4.1, 31], "900 K": [0.038, 0.36, 3.5, 29]}}, "undoped_seebeck_coefficient_microvolt_per_K": {"600 K": -106, "900 K": -85}, "undoped_seebeck_coefficient_with_scattering_by_density_of_states_microvolt_per_K": {"600 K": 413, "900 K": 362}, "undoped_seebeck_coefficient_by_axis_microvolt_per_K": {"a": {"600 K": -98, "900 K": -94}, "c": {"600 K": -124, "900 K": -63}}, "undoped_conductivity_over_relaxation_time_1e18_per_ohm_m_s": {"600 K": 0.00023, "900 K": 0.013}, "undoped_conductivity_over_relaxation_time_by_axis_1e18_per_ohm_m_s": {"a": {"600 K": 0.00024, "900 K": 0.014}, "c": {"600 K": 0.00021, "900 K": 0.011}}, "undoped_carriers_of_each_sign_per_cm3": {"600 K": 2600000000000000.0, "900 K": 1.6e+17}, "fermi_level_above_the_conduction_band_bottom_eV": {"300 K": [-0.09, -0.03, 0.06, 0.22], "600 K": [-0.24, -0.12, 0.01, 0.2], "900 K": [-0.42, -0.25, -0.06, 0.17]}, "conductivity_mass_in_electron_masses": {"300 K": [0.58, 0.58, 0.6, 0.65], "600 K": [0.62, 0.62, 0.63, 0.69], "900 K": [0.67, 0.68, 0.68, 0.74]}, "seebeck_mass_in_electron_masses": {"300 K": [1.2, 1.2, 1.3, 2.5], "600 K": [1.6, 1.6, 1.7, 2.4], "900 K": [2.0, 2.0, 2.1, 2.4]}, "highest_power_factor_over_relaxation_time_1e10_W_per_m_K2_s": {"300 K": 23, "600 K": 66, "900 K": 110}, "doping_at_that_power_factor_per_cm3": {"300 K": 1e+21, "600 K": 1e+21, "900 K": 1e+21}, "seebeck_coefficient_at_that_power_factor_microvolt_per_K": {"300 K": -73, "600 K": -127, "900 K": -168}, "with_a_coefficient_of_at_least_100_microvolt_per_K": {"highest_power_factor_over_relaxation_time_1e10_W_per_m_K2_s": {"300 K": 12}, "doping_at_that_power_factor_per_cm3": {"300 K": 3e+20}, "seebeck_coefficient_at_that_power_factor_microvolt_per_K": {"300 K": -101}}, "gap_of_these_bands_eV": 1.04}, "structure": {"cell": {"a": 3.172, "c": 18.713}, "sites": [["W", "3a", 0, 0, 0], ["S", "3a", 0, 0, 0.2499], ["S", "3a", 0, 0, 0.4168]], "relaxed_in": "r²SCAN+rVV10", "starting_structure": "a measured one from the Crystallography Open Database"}, "ground_state": {"method": "r²SCAN+rVV10", "program": "dft", "energy_above_hull_meV_per_atom": 0, "magnetic_order": "none"}, "notes_on_the_results": {"notes": ["The undoped crystal's own electrons and holes change the coefficient by 10 μV/K or more up to 10¹⁸ per cm³ at 900 K, and the second set's often at heavier doping and lower temperature too. Those values hang on the gap, and on giving electrons and holes the same relaxation time. r²SCAN usually makes a gap too narrow. HSE06 gives these bands a gap of 1.45 eV.", "The bands have a gap of 1.04 eV, against a gap of 1.18 eV without spin–orbit coupling.", "Within 0.3 eV of their bottom, the conduction bands have minima at a point near k = (0.18, 0.18, 0) (6 valleys, with one spin), at a point near k = (0.33, 0.33, 0.5) (2 valleys, with one spin, 0.16 eV higher), at a point near k = (0.33, 0.33, 0.18) (2 valleys, with one spin, 0.19 eV higher) and at a point near k = (0.17, 0.17, 0.01) (6 valleys, with one spin, 0.20 eV higher). Here k is in the reciprocal axes of the conventional cell. Valleys with a barrier of under 15 meV between them count as one. Where the coupling parts the spins, a valley that is named for a point may lie beside it.", "The undoped values hang on the gap, and the coefficient above all on the assumption that electrons and holes have the same relaxation time. At 600 and 900 K the two sets disagree even in its sign, so the bands alone don't settle it. At 600 K they hold only for a perfect crystal, since a real one's defects can outnumber so few carriers. At 600 K the coefficient can be tens of μV/K off, since the sums count no state over 18 kT from the Fermi level. At 300 K the gap is too wide for the sums to give them.", "The highest power factor is sought among the dopings of 10¹⁷ to 10²¹ per cm³ that give the coefficient the carriers' own sign, and leave the Fermi level within 0.5 eV of the gap. At 300, 600 and 900 K it is still rising at one of those limits. At 300 K its coefficient is under 100 μV/K in size, so the carriers' own conduction of heat would leave a poor thermoelectric."]}, "run_times": {"this_property": ["r²SCAN single point, 2 runs (3 atoms): 3 s (196 k-points) and 4 s (722 k-points) on 4 vCPUs (AMD EPYC).", "r²SCAN single point with band energies, 2 runs (3 atoms, 196 k-points): 2 s (bands at 37 k-points) and 8 s (bands at 151 k-points) on 4 vCPUs (AMD EPYC).", "r²SCAN+SOC single point with band energies, 3 runs (3 atoms, 196 k-points): from 22 s (bands at 80 k-points) to 31 s (bands at 198 k-points) on 4 vCPUs (AMD EPYC), summing to 82 s.", "BoltzTraP2, band interpolation and Boltzmann transport (3 atoms, 6 bands, 369 irreducible k-points): 9 s on 4 vCPUs (Intel Xeon).", "BoltzTraP2, band interpolation and search for valleys (3 atoms, 6 bands, 369 irreducible k-points): 6 s on 4 vCPUs (Intel Xeon).", "Together these used 7.6 vCPU-minutes."]}}